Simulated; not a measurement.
{"film": "hydrogenated amorphous silicon, with 10% H", "guest": "V", "charge": "0", "method": "Plane-wave PAW DFT in our DFT code, at Γ, in fixed periodic cells with one added atom of the guest. Many starts were proposed by a learned potential, and r²SCAN found every structure here, with a cutoff of 330 eV, coarse grids and a held total spin. Energies are single points at those structures, with a free spin and the program's search for lower electronic states, in r²SCAN, r²SCAN+rVV10 and PBEsol at 570 eV, and in HSE06 and DD-PBE0 at 510 eV. (The cutoffs are smooth, and the program's warnings quote their upper ends, 10% higher.) Another method may prefer another site, spin or path than r²SCAN's. DD-PBE0 is PBE0 with 1/ε∞ of exact exchange, here 0.09. A full shell with a wide gap was tested for a magnetic state only in r²SCAN. There is no spin–orbit coupling, and no thermal or zero-point term. A cell's highest filled and lowest empty Kohn–Sham levels are given where they lie at the guest, shifted for its images, which can put them outside the gap.", "cells": "The film is modelled by 6 periodic cells, with no surface, which were chosen from 20 for a low energy, a wide gap and few dangling bonds. First learned NEP potentials quenched them from the melt at a median rate of about 20 K/ps and a chosen density, with springs against gas molecules, and the learned PET-MAD-S 1.6 annealed those. r²SCAN, in an earlier build of our DFT code, then aged each by keeping whichever of over 100 local disturbances lowered it, and r²SCAN+rVV10 relaxed it to zero stress. This record uses 3 of them.", "check_against_measurements": "This has only loose comparisons, with trap-limited diffusion in amorphous silicon without hydrogen. r²SCAN's barriers of Cu⁺, Ag⁺ and Li⁺ are 9%, 27% and 41% under those, and neutral Au's is 29% over. In the method's main check, which it missed, singly charged ions' barriers in SiO₂ and As₂Se₃ were about a quarter too low.", "known_errors": "Cells' barriers scatter by a median 21% of their mean. A missed chain leaves a barrier too high, and a missed site too low. Searched twice as hard from another seed, 11 barriers under 2.8 eV moved by a mean of 7% (37% at worst). Higher ones are usually too high: 11 moved by a mean of 12% (39% at worst), mostly downwards. The RPA, at r²SCAN's structures, differed from 113 full shells' barriers by a mean of 4%, and VASP's r²SCAN from 14 barriers by 1%. In cells four times as large, 9 barriers at charge +1 moved by a mean of 1.4%, and 3 other saddles weren't found again. Real films have rarer and deeper traps, and other defects, than a few small cells do.", "film_alone": {"atoms_in_a_cell": {"H": 12, "Si": 108}, "density_g_per_cm3": 2.16, "r²SCAN_permittivity_at_Γ_as_a_median_of_three_cells": {"static": 11.52, "optical": 11.04}, "gap_at_Γ_eV": {"r²SCAN": 1.27, "r²SCAN+rVV10": 1.26, "PBEsol": 1.04, "HSE06": 1.65, "DD-PBE0": 1.51}}, "definitions": "A cell's barrier is the highest top on the lowest chain of hops found that takes the guest from its lowest site to a site at least 10 Å away, and counts from the lowest site. The search, in r²SCAN, pulled the guest from the low sites in many directions, ran elastic bands between some of them, converged the saddles that mattered, and relaxed to both sides of each. The other methods were run only at the first site and r²SCAN's one or two highest tops, so they can miss their own highest. It's that atom's own barrier, with no field and no other defect. The charge is the whole cell's, and the barrier has no correction for its images. The film's strain energy is that of its atoms as they stand, with the guest taken away, over the untouched film. Its lasting change compares the last site with the first, each emptied and relaxed. Two of the film's atoms count as bonded up to 0.33 Å over their covalent radii's sum, unless both are Si, Ge, B or P and they share two or more N, O or C neighbours. A bond is listed as broken or made only if their distance also changes by over 0.5 Å, and a metal's contacts with metals, Si or Ge aren't listed.", "this_charge's_mean_energy_over_the_stablest_at_mid-gap_eV": {"r²SCAN": 0.0, "HSE06": 0.0}, "methods_spread_percent_of_r²SCAN's": 7, "methods_agree_on_the_cells'_order": false, "rates": {"about": "log₁₀ of the rate a second of such a move, from each method's mean barrier, with an assumed prefactor of 10¹³ a second, no field, and the film and the charge unchanged. An error of 0.2 eV is 1.5 powers of ten at 400 °C.", "100 °C": {"r²SCAN": -10.5, "r²SCAN+rVV10": -10.5, "PBEsol": -11.9, "HSE06": -10.1, "DD-PBE0": -10.6, "r²SCAN's_slowest_and_fastest_cells": [-17.0, -6.2]}, "400 °C": {"r²SCAN": 0.0, "r²SCAN+rVV10": 0.0, "PBEsol": -0.8, "HSE06": 0.2, "DD-PBE0": -0.1, "r²SCAN's_slowest_and_fastest_cells": [-3.6, 2.3]}}, "by_cell": {"cell 1": {"search": "119 pulls and 10 bands met 85 sites and 0 converged saddles, in 8,043 force calls, of which the last 4,311 gained little or nothing.", "r²SCAN": {"lowest_site": {"film's_bonds_changed": {"broken": {"Si–Si": 1}}, "neighbours_Å": "Si 2.51, Si 2.52, Si 2.53, Si 2.62, Si 2.72, Si 2.72, Si 2.76, Si 2.85", "cell's_moment_μB": 3.0, "guest's_Hirshfeld_moment_μB": 2.16, "highest_filled_level": {"over_the_film's_valence_edge_eV": 0.28, "share_on_the_guest": 0.32}, "film's_strain_energy_eV": 1.4, "atoms_within_3.6_Å_of_the_guest_xyz": "Si 1.90 -1.48 -0.69; Si 0.96 2.03 -1.15; Si -2.15 -1.27 0.40; Si 0.29 0.93 2.44; Si -0.16 2.59 0.80; Si -0.20 -1.49 2.27; Si -0.57 0.15 -2.70; Si -1.35 -1.82 -1.72; Si 0.45 -3.25 -1.19; Si -2.34 2.71 -0.07"}, "highest_top": {"distance_from_the_lowest_site_Å": 8.6, "film's_bonds_changed_since_then": {"broken": {"Si–Si": 1}, "made": {"Si–Si": 1}}, "neighbours_Å": "Si 2.35, Si 2.36, Si 2.45, Si 2.60, Si 2.60, Si 2.79", "cell's_moment_μB": 3.0, "guest's_Hirshfeld_moment_μB": 2.42, "highest_filled_level": {"over_the_film's_valence_edge_eV": 0.56, "share_on_the_guest": 0.72}, "lowest_empty_level": {"over_the_film's_valence_edge_eV": 1.06, "share_on_the_guest": 0.32}, "film's_strain_energy_eV": 1.08, "atoms_within_3.6_Å_of_the_guest_xyz": "Si -0.45 1.91 -1.30; Si 0.98 -2.07 0.60; Si 0.99 1.68 1.48; Si -1.77 -0.03 -1.90; Si -0.52 -2.07 -1.49; Si 1.29 -0.42 2.43; H -2.76 -0.94 0.79; H 0.10 2.42 2.43; Si -3.48 -0.16 -0.27"}, "hops": [{"top_eV": 1.39, "top_is": "the highest point of a pull or a band, as no saddle converged", "neighbours_at_the_top_Å": "Si 2.39, Si 2.40, Si 2.46, Si 2.59, Si 2.75, Si 2.80, Si 2.89, Si 3.05", "next_site_eV": 0.74, "neighbours_there_Å": "Si 2.40, Si 2.52, Si 2.55, Si 2.56, Si 2.58, Si 2.63, Si 2.68, Si 2.80", "guest_moves_Å": 3.6, "film's_largest_move_Å": 1.1, "lesser_sites_passed": 3}, {"top_eV": 1.3, "top_is": "the highest point of a pull or a band, as no saddle converged", "neighbours_at_the_top_Å": "Si 2.39, Si 2.45, Si 2.46, Si 2.66, Si 2.84, Si 2.90, Si 2.99", "next_site_eV": 0.5, "neighbours_there_Å": "Si 2.48, Si 2.48, Si 2.49, Si 2.57, Si 2.68, Si 2.90, Si 3.01", "guest_moves_Å": 2.1, "film's_largest_move_Å": 1.3}, {"top_eV": 2.16, "top_is": "the highest point of a pull or a band, as no saddle converged", "neighbours_at_the_top_Å": "Si 2.34, Si 2.40, Si 2.55, Si 2.56, Si 2.70, Si 2.71, Si 2.98, Si 3.03", "next_site_eV": 1.3, "neighbours_there_Å": "Si 2.35, Si 2.44, Si 2.59, Si 2.61, Si 2.61, Si 2.64, Si 2.69, Si 2.93, Si 3.01", "guest_moves_Å": 2.9, "film's_largest_move_Å": 1.5}, {"top_eV": 1.91, "top_is": "the highest point of a pull or a band, as no saddle converged", "neighbours_at_the_top_Å": "Si 2.41, Si 2.44, Si 2.44, Si 2.45, Si 2.86, Si 3.10", "next_site_eV": 1.59, "neighbours_there_Å": "Si 2.42, Si 2.54, Si 2.63, Si 2.72, Si 2.73, Si 2.80, Si 2.80", "guest_moves_Å": 2.4, "film's_largest_move_Å": 0.4}, {"top_eV": 2.22, "top_is": "the highest point of a pull or a band, as no saddle converged", "neighbours_at_the_top_Å": "Si 2.35, Si 2.36, Si 2.45, Si 2.60, Si 2.60, Si 2.79", "next_site_eV": 1.87, "neighbours_there_Å": "H 1.86, H 1.98, Si 2.44, Si 2.56, Si 2.88, Si 2.93, Si 3.06", "guest_moves_Å": 3.3, "film's_largest_move_Å": 0.5, "lesser_sites_passed": 1}], "film's_bonds_changed_at_the_end": {"made": {"Si–Si": 1}}, "lasting_change_in_the_film_eV": 0.0}}, "cell 2": {"search": "6 paths that a learned potential proposed, 129 pulls and 13 bands met 97 sites and 2 converged saddles, in 11,081 force calls, of which the last 4,499 gained little or nothing.", "r²SCAN": {"lowest_site": {"film's_bonds_changed": "none", "neighbours_Å": "H 1.70, H 1.71, H 1.95, Si 2.40, Si 2.53, Si 2.77, Si 2.81, Si 3.09", "cell's_moment_μB": 1.0, "guest's_Hirshfeld_moment_μB": 0.95, "film's_strain_energy_eV": 2.17, "atoms_within_3.6_Å_of_the_guest_xyz": "H 0.76 -1.39 -0.61; H 0.67 0.08 1.58; H -1.21 -1.17 0.99; Si 0.87 0.12 -2.24; Si 0.21 1.70 1.80; Si 1.85 1.66 -0.50; Si 1.54 -1.84 1.00; Si -1.44 2.35 0.34; Si -1.56 -0.40 -2.31; H -1.38 -2.72 -0.08; Si -2.90 0.79 -0.74; Si -1.81 -1.19 2.42; H 0.84 -3.17 0.98; H 1.24 2.77 1.89"}, "highest_top": {"distance_from_the_lowest_site_Å": 10.2, "film's_bonds_changed_since_then": {"broken": {"Si–Si": 1}}, "neighbours_Å": "Si 2.34, Si 2.36, Si 2.42, Si 2.48, Si 2.67, Si 3.10", "cell's_moment_μB": 1.0, "guest's_Hirshfeld_moment_μB": 1.18, "highest_filled_level": {"over_the_film's_valence_edge_eV": 0.39, "share_on_the_guest": 0.22}, "lowest_empty_level": {"over_the_film's_valence_edge_eV": 1.05, "share_on_the_guest": 0.44}, "film's_strain_energy_eV": 1.78, "atoms_within_3.6_Å_of_the_guest_xyz": "Si 0.45 2.24 -0.48; Si 0.34 1.53 1.77; Si -0.02 0.05 -2.42; Si 2.19 -0.56 1.02; Si 2.40 0.87 -0.77; Si -1.85 2.32 0.91; Si 1.75 -2.80 0.56; Si -2.11 1.21 -2.57; Si -2.44 -1.22 2.32"}, "hops": [{"top_eV": 0.61, "top_is": "the highest point of a pull or a band, as no saddle converged", "neighbours_at_the_top_Å": "H 1.66, H 1.72, H 2.06, Si 2.39, Si 2.46, Si 2.50, Si 2.74", "next_site_eV": 0.34, "neighbours_there_Å": "H 1.68, H 1.72, Si 2.35, Si 2.37, Si 2.46, Si 2.55, Si 2.70", "guest_moves_Å": 0.9, "film's_largest_move_Å": 0.7}, {"top_eV": 1.12, "top_is": "the highest point of a pull or a band, as no saddle converged", "neighbours_at_the_top_Å": "H 1.86, Si 2.37, Si 2.50, Si 2.52, Si 2.56, Si 2.59, Si 2.84, Si 2.84, Si 2.84", "next_site_eV": 0.49, "neighbours_there_Å": "Si 2.40, Si 2.42, Si 2.50, Si 2.54, Si 2.56, Si 2.62, Si 2.76, Si 2.78", "guest_moves_Å": 4.3, "film's_largest_move_Å": 1.8, "lesser_sites_passed": 4}, {"top_eV": 1.35, "neighbours_at_the_top_Å": "Si 2.50, Si 2.51, Si 2.51, Si 2.51, Si 2.62, Si 2.63, Si 2.71, Si 2.88", "next_site_eV": 0.97, "neighbours_there_Å": "Si 2.31, Si 2.39, Si 2.49, Si 2.53, Si 2.61, Si 2.62, Si 2.74, Si 2.88, Si 2.94", "guest_moves_Å": 3.8, "film's_largest_move_Å": 1.8, "lesser_sites_passed": 2}, {"top_eV": 1.05, "top_is": "the highest point of a pull or a band, as no saddle converged", "neighbours_at_the_top_Å": "Si 2.36, Si 2.38, Si 2.39, Si 2.52, Si 2.59, Si 2.74, Si 3.04, Si 3.04", "next_site_eV": 0.49, "neighbours_there_Å": "H 1.98, Si 2.33, Si 2.33, Si 2.50, Si 2.54, Si 2.63, Si 2.68, Si 2.96", "guest_moves_Å": 2.1, "film's_largest_move_Å": 0.9}, {"top_eV": 1.0, "top_is": "the highest point of a pull or a band, as no saddle converged", "neighbours_at_the_top_Å": "Si 2.32, Si 2.40, Si 2.48, Si 2.59, Si 2.60", "next_site_eV": 0.6, "neighbours_there_Å": "Si 2.30, Si 2.40, Si 2.46, Si 2.51, Si 2.55, Si 2.76, Si 2.80", "guest_moves_Å": 3.0, "film's_largest_move_Å": 0.8}, {"top_eV": 1.42, "neighbours_at_the_top_Å": "Si 2.34, Si 2.36, Si 2.42, Si 2.48, Si 2.67, Si 3.10", "next_site_eV": 0.82, "neighbours_there_Å": "Si 2.41, Si 2.46, Si 2.58, Si 2.69, Si 2.73, Si 2.76, Si 2.95, Si 2.96", "guest_moves_Å": 2.5, "film's_largest_move_Å": 0.4, "lesser_sites_passed": 2}], "film's_bonds_changed_at_the_end": {"broken": {"Si–Si": 1}}, "lasting_change_in_the_film_eV": 0.0}}, "cell 3": {"search": "206 pulls and 20 bands met 136 sites and 2 converged saddles, in 16,067 force calls, of which the last 4,559 gained little or nothing.", "r²SCAN": {"first_site": {"film's_bonds_changed": {"broken": {"Si–Si": 5}, "made": {"Si–Si": 4}}, "neighbours_Å": "H 1.86, Si 2.41, Si 2.46, Si 2.57, Si 2.58, Si 2.65, Si 2.96", "cell's_moment_μB": 3.0, "guest's_Hirshfeld_moment_μB": 2.33, "highest_filled_level": {"over_the_film's_valence_edge_eV": 0.51, "share_on_the_guest": 0.24}, "film's_strain_energy_eV": 0.04, "atoms_within_3.6_Å_of_the_guest_xyz": "H -1.79 -0.26 0.44; Si 0.89 -2.16 -0.58; Si 1.95 -0.91 1.20; Si 0.42 2.53 -0.03; Si -0.12 1.31 2.21; Si 1.00 -0.54 -2.40; Si -2.84 -0.08 -0.73; Si 0.31 1.81 -2.31; H -0.72 3.48 0.21"}, "highest_top": {"distance_from_the_lowest_site_Å": 9.6, "film's_bonds_changed_since_then": "none", "neighbours_Å": "H 1.80, H 1.82, H 2.01, Si 2.65, Si 3.13", "cell's_moment_μB": 5.0, "guest's_Hirshfeld_moment_μB": 3.05, "highest_filled_level": {"over_the_film's_valence_edge_eV": 0.77, "share_on_the_guest": 0.34}, "film's_strain_energy_eV": -0.28, "atoms_within_3.6_Å_of_the_guest_xyz": "H 1.63 0.70 -0.27; H 0.84 -1.33 -0.92; H -0.38 0.54 -1.90; Si -0.39 -2.05 -1.58; Si 1.60 1.93 0.76; Si 0.71 0.49 2.51; Si -2.55 -1.63 -0.80; Si -0.34 2.03 -2.37; Si -0.06 3.25 -0.41; Si 1.42 -2.00 2.21"}, "hops": [{"top_eV": 1.05, "top_is": "the highest point of a pull or a band, as no saddle converged", "neighbours_at_the_top_Å": "Si 2.32, Si 2.44, Si 2.59, Si 2.65, Si 2.79, Si 2.81, Si 2.90", "next_site_eV": 0.22, "neighbours_there_Å": "Si 2.45, Si 2.45, Si 2.55, Si 2.60, Si 2.64, Si 2.67, Si 2.79, Si 3.00", "guest_moves_Å": 3.0, "film's_largest_move_Å": 0.4, "lesser_sites_passed": 1}, {"top_eV": 1.39, "top_is": "the highest point of a pull or a band, as no saddle converged", "neighbours_at_the_top_Å": "Si 2.50, Si 2.57, Si 2.58, Si 2.61, Si 2.77, Si 2.77, Si 3.01, Si 3.07", "next_site_eV": 0.9, "neighbours_there_Å": "Si 2.44, Si 2.49, Si 2.54, Si 2.60, Si 2.69, Si 2.75, Si 2.83", "guest_moves_Å": 2.8, "film's_largest_move_Å": 1.2, "lesser_sites_passed": 2}, {"top_eV": 1.18, "top_is": "the highest point of a pull or a band, as no saddle converged", "neighbours_at_the_top_Å": "Si 2.57, Si 2.61, Si 2.62, Si 2.73, Si 2.87, Si 2.88, Si 2.96", "next_site_eV": 0.69, "neighbours_there_Å": "Si 2.53, Si 2.56, Si 2.58, Si 2.59, Si 2.62, Si 2.70, Si 3.07", "guest_moves_Å": 3.4, "film's_largest_move_Å": 0.4, "lesser_sites_passed": 2}, {"top_eV": 1.32, "top_is": "the highest point of a pull or a band, as no saddle converged", "neighbours_at_the_top_Å": "Si 2.49, Si 2.55, Si 2.58, Si 2.59, Si 2.65, Si 2.81, Si 2.99", "next_site_eV": 0.9, "neighbours_there_Å": "H 1.95, Si 2.48, Si 2.52, Si 2.65, Si 2.67, Si 2.81, Si 2.88, Si 3.07", "guest_moves_Å": 2.0, "film's_largest_move_Å": 1.3}, {"top_eV": 1.55, "neighbours_at_the_top_Å": "H 1.83, H 2.35, Si 2.70, Si 2.77, Si 2.82, Si 3.13", "next_site_eV": 1.21, "neighbours_there_Å": "H 1.83, H 1.84, H 1.92, Si 2.76, Si 3.00, Si 3.14", "guest_moves_Å": 3.3, "film's_largest_move_Å": 0.6, "lesser_sites_passed": 1}, {"neighbours_at_the_top_Å": "H 1.80, H 1.82, H 2.01, Si 2.65, Si 3.13", "next_site_eV": 0.93, "neighbours_there_Å": "H 1.88, H 1.92, Si 2.38, Si 2.43, Si 3.13", "guest_moves_Å": 1.9, "film's_largest_move_Å": 0.5}], "film's_bonds_changed_at_the_end": {"broken": {"Si–Si": 1}}, "lasting_change_in_the_film_eV": 0.0}}}, "doubts": ["Some of these results are doubtful; see the notes after them."], "notes_on_the_results": {"doubts": ["The highest top in cell 1 is the highest point of a pull or a band, as no saddle converged, so it's rough, and more often too high than too low.", "At the highest top in cell 3, in r²SCAN, r²SCAN+rVV10, HSE06 and DD-PBE0, much of the spin lies in the film, away from the guest.", "At the highest top in cell 3, the state in r²SCAN, r²SCAN+rVV10, HSE06 and DD-PBE0 has a moment of about 5 μB, but the structure was found with 3.", "At the highest top in cell 3, the program questions the state or energy in PBEsol (changed_orbitals).", "At the highest top in cell 3, the program questions the state or energy in HSE06 and DD-PBE0 (gap_may_close)."]}, "run_times": ["further relaxations at one charge, in r²SCAN at the searches' cutoff, in our DFT code, 3 runs (121 atoms): 323 to 379 s each on one H100.", "a stretch of the search for hops, in r²SCAN at the searches' cutoff, in our DFT code, 4 runs (121 atoms): 1,133 to 3,991 s each on one H100.", "bands that could complete a lower chain, in r²SCAN at the searches' cutoff, in our DFT code, 2 runs (121 atoms): 110 to 151 s each on one H100.", "single points in r²SCAN, with the search for lower states, in our DFT code, 10 runs (120 to 121 atoms): 210 to 1,567 s each on 8 vCPUs (AMD EPYC 9755).", "single points in r²SCAN, then r²SCAN+rVV10, then PBEsol, with the search for lower states, in our DFT code, 9 runs (121 atoms): 434 to 694 s each on 8 vCPUs (AMD EPYC 9755).", "single points in HSE06, then DD-PBE0, with the search for lower states, in our DFT code, 9 runs (121 atoms): 29 to 49 s each on one H100.", "relaxations of the film with the guest taken out, in r²SCAN at the searches' cutoff, in our DFT code, 3 runs (120 atoms): 2,351 to 3,313 s each on 4 vCPUs (AMD EPYC 9755).", "searches for saddles and their ends with a learned potential, and not DFT, 2 runs (121 atoms): 318 to 348 s each on one shared H100.", "saddles from proposed paths, in r²SCAN at the searches' cutoff, in our DFT code (121 atoms): 966 s on one H100."]}